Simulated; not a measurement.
{"formula": "Ca2ZnSi2O7", "space_group": "P-42_1m", "property": "relaxed structure and ground state", "method": {"name": "RPBE", "program": "dft", "in_general": "The crystal is relaxed with density functional theory in a plane-wave PAW code, using RPBE, a GGA functional, with spin. DFT starts from a learned potential's guess (PET-MAD or PET-OMat) where that lies near the starting structure, and from the starting structure too where the guess goes far. A few collinear magnetic orders are tried wherever a moment survives, and the relaxation keeps the starting symmetry unless such an order lowers it. All this is at 0 K, for perfectly ordered crystals, without zero-point energy, spin–orbit coupling, a Hubbard U or long-range dispersion forces."}, "values": {"volume_Å3_per_atom": 13.65, "density_g_per_cm3": 3.18, "formation_energy_eV_per_atom": -2.588, "band_gap_eV": 4.13, "least_direct_gap_eV": 4.44, "magnetic_order": "none"}, "structure": {"cell": {"a": 7.989, "c": 5.134}, "sites": [["Ca", "4e", 0.1726, 0.6726, 0.5011], ["Zn", "2a", 0, 0, 0], ["Si", "4e", 0.3596, 0.8596, 0.0663], ["O", "2c", 0, 0.5, 0.8177], ["O", "4e", 0.3565, 0.8565, 0.7515], ["O", "8f", 0.0824, 0.1868, 0.781]], "relaxed_in": "RPBE", "starting_structure": "a measured one from the Crystallography Open Database", "before_relaxation": {"space_group": "P-42_1m", "cell": {"a": 7.828, "c": 5.014}, "sites": [["Ca", "4e", 0.1678, 0.6678, 0.4939], ["Zn", "2a", 0, 0, 0], ["Si", "4e", 0.3607, 0.8607, 0.0606], ["O", "2c", 0, 0.5, 0.8229], ["O", "4e", 0.36, 0.86, 0.7449], ["O", "8f", 0.0818, 0.1885, 0.7847]]}}, "measured": ["Measured at an unlisted temperature: a = 7.828 Å and c = 5.014 Å (Louisnathan, Zeitschrift für Kristallographie 130, 427, 1969; COD 9008187). The relaxed volume is 6.7% larger. In the measured cell, the relaxed fractional coordinates put every atom within 0.07 Å of its measured place."], "notes_on_the_results": {"notes": ["Relaxed Ca₂ZnSi₂O₇: space group P-42_1m, 24 atoms in the primitive cell, 13.65 Å³ per atom, 3.18 g/cm³", "Neighbours: Ca has 8 O at 2.44 to 2.85 Å. Zn has 4 O at 1.98 Å [ZnO₄ tetrahedron]. Si has 4 O (1 at 1.62, 2 at 1.65 and 1 at 1.69 Å) [SiO₄ tetrahedron, angles 102 to 118°]. O1 has 2 Si at 1.69 Å (139° apart) and 2 Ca at 2.54 Å. O2 has 1 Si at 1.62 Å and 3 Ca (1 at 2.44 and 2 at 2.85 Å). O3 has 1 Si at 1.65 Å, 1 Zn at 1.98 Å (Si–O–Zn 117°) and 2 Ca at 2.44 and 2.73 Å. The shortest Ca–Si distance is 3.07 Å, Zn–Si 3.10 Å, Si–Si 3.17 Å, Ca–Ca 3.90 Å and Ca–Zn 3.91 Å.", "Formation energy: −2.588 eV per atom, from fcc Ca (space group Fm-3m), hcp Zn (space group P6_3/mmc), Si (space group Fd-3m) and O₂ molecules.", "Magnetism: no moments survive from a start with parallel spins.", "Band gap (RPBE): 4.13 eV, indirect, from Z to Γ. The least direct gap is 4.44 eV, at Γ."]}, "run_times": {"this_calculation": ["The learned potential PET-MAD, first guess at the structure, which DFT may not use (24 atoms): 10 s on 4 vCPUs (Intel Xeon).", "RPBE single point, 2 runs (24 atoms): 26 s (45 k-points, spin-polarised) and 27 s (128 k-points) on 4 vCPUs (Intel Xeon).", "RPBE relaxation (24 atoms, 45 k-points, 7 steps): 28 s on 4 vCPUs (Intel Xeon).", "RPBE single point with band energies, 3 runs (24 atoms, 24 k-points): from 15 s (bands at 7 k-points) to 34 s (bands at 38 k-points) on 4 vCPUs (Intel Xeon), summing to 69 s.", "Together these used 11 vCPU-minutes."]}}